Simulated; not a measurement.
{"formula": "Cd2ZnTeO6", "space_group": "R3", "property": "electric field gradients and quadrupole couplings", "method": {"name": "r²SCAN", "program": "dft", "known_error": "In our tests on 74 crystals, 83 quadrupole couplings of various elements lay typically 10% from the measured ones, and within 25% four times in five, though small ones can be far off."}, "notes": ["The gradients are for atoms at rest. Vzz is the tensor's principal value of largest size. A coupling is the size of eQVzz/h, for the isotope's tabulated quadrupole moment Q (Stone, IAEA, INDC(NDS)-0833, 2021). A site's number counts its element's sites in the structure's order.", "Spin–orbit coupling is left out, which can move the gradients at and beside Te. In our tests it moved some heavy elements' by next to nothing, and Bi's in Bi₂Se₃ by over half.", "The remaining notes are on the crystal's structure and ground state.", "The gap of an oxide of Zn, Cd, In or tetravalent Sn in r²SCAN is often half the real one."], "values": {"sites": {"Cd1": {"Vzz_1e21_V_per_m2": 13.6, "asymmetry": 0.0}, "Cd2": {"Vzz_1e21_V_per_m2": 11.0, "asymmetry": 0.0}, "Zn": {"Vzz_1e21_V_per_m2": 0.9, "asymmetry": 0.0, "Vzz_axis": "along c", "isotope": "67Zn", "quadrupole_coupling_size_MHz": 2.67, "highest_NQR_line_MHz": 0.8}, "Te": {"Vzz_1e21_V_per_m2": 0.32, "asymmetry": 0.0}, "O1": {"Vzz_1e21_V_per_m2": 11.2, "asymmetry": 0.42, "isotope": "17O", "quadrupole_coupling_size_MHz": 6.91, "highest_NQR_line_MHz": 2.01}, "O2": {"Vzz_1e21_V_per_m2": 10.3, "asymmetry": 0.46, "isotope": "17O", "quadrupole_coupling_size_MHz": 6.4, "highest_NQR_line_MHz": 1.85}}}, "structure": {"cell": {"a": 5.463, "c": 13.678}, "sites": [["Cd", "3a", 0, 0, 0], ["Cd", "3a", 0, 0, 0.497], ["Zn", "3a", 0, 0, 0.2352], ["Te", "3a", 0, 0, 0.7282], ["O", "9b", 0.0102, 0.4049, 0.4706], ["O", "9b", 0.0775, 0.7172, 0.3086]], "relaxed_in": "r²SCAN", "starting_structure": "a calculated one from the Alexandria database"}, "ground_state": {"method": "r²SCAN", "program": "dft", "energy_above_hull_meV_per_atom": 41, "magnetic_order": "none"}, "run_times": {"this_property": ["r²SCAN single point with electric field gradients (10 atoms, 7×7×7 k-mesh): 25 s on 4 vCPUs (Intel Xeon)."]}}